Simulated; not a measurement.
{"material": "amorphous Al₀.₅Y₀.₅O₁.₂₉N₀.₁₄ on Ge", "family": "amorphous insulators on silicon, germanium and other cubic channels", "design": {"channel": "Ge", "host": "Al", "guest": "Y", "share": 0.5, "nitrogen": 0.1}, "what": "one periodic stack of amorphous Al₀.₅Y₀.₅O₁.₂₉N₀.₁₄ and Ge(001), with two interfaces", "formula": "Al28Y28Ge88N10O85", "method": "A stack is periodic, with two abrupt interfaces on Ge(001), and has no native oxide, interlayer, hydrogen or fixed charge. The insulator has just enough extra anions to take the electrons of the faces' cut bonds. The insulator was melted and quenched between the faces by the learned potential PET-MAD, with every mass set to 25 u, under restraints that keep the channel whole, its back bonds free of anions, the anions apart and the film unpolarised. Then r²SCAN relaxed it for up to about eight steps at one k-point, with the channel's inner planes held, and lined up the two sides by the potentials at their atoms. The insulator's edges are medians over 6 cells of the glass alone, which PET-MAD quenched and r²SCAN relaxed. They are from PBE0 with 1/ε∞ of exact exchange, in one snapshot of PET-MAD's zero-point and 300 K vibrations. The channel's edges are HSE06's at r²SCAN's lattice, with the valence edge raised as spin–orbit coupling raises r²SCAN's. The code is our DFT code, but for the channel's lattice and spin–orbit shift and the glass's ε∞, which are VASP's.", "check_against_measurements": {"summary": "This method failed its check, against internal photoemission from one group on 12 channels and photoemission from seven groups on silicon. Between channels, a change in the insulator's conduction edge over the channel's valence edge was 0.68 eV off (root mean square), where 0.5 was allowed and predicting no change gives 0.70. A change of insulator was 0.69 eV off for electrons, against 0.64, and 0.87 for holes, against 0.92. Without silica, both were about twice as far off as predicting no change. Against internal photoemission, the conduction edges of insulators other than silica lay 0.5 eV too low on silicon, on average, and 0.5 eV too high on germanium. Barriers for holes were 0.7 eV too high on average, and Al₂O₃'s and HfO₂'s on silicon 0.9 to 2.3 eV too high. Nine of the alloy channels weren't compared, SiGe among them. The channel's gap, which the barrier for electrons subtracts, is unchecked, as are the density, the permittivity and the bonds.", "properties": {}}, "caveats": ["The potential feels no long-range field, and it sets where the ions near the interface end up, and so the interface's dipole. Melting eight pairs again in r²SCAN moved their mean barriers by up to 0.7 eV, and the standard errors leave that out.", "A stack has a gap if r²SCAN gives it over 0.3 eV at its one k-point. The others are averaged in, and the mean is unsound if they are the majority.", "By our own rule, a cell is partly crystallised if its cations' strongest Bragg peak is over half a perfect crystal's. Glassy ones have 0.15 to 0.4 of it, and some lie between.", "The hybrid's gaps of these glasses can miss those of real films by about 2 eV either way. Silica's is 9.9 eV against a measured 8.9 (Afanas'ev and Stesmans, 2000)."], "against_photoemission": "This very pair wasn't compared. In the check's Al₂O₃ on Ge, the insulator's conduction edge over the channel's valence edge is 0.58 eV above one group's measured value, and the barrier for holes is 0.48 eV above what follows from that group's gap of the insulator. Nitrogen moves the valence edge, and this design may miss by another amount.", "this_stack": {"electron_barrier_ev": 2.289, "hole_barrier_ev": 2.572, "r2scan_gap_at_one_k_point_ev": 0.607}, "mean_of_all_stacks": {"electron_barrier_ev": 2.642, "hole_barrier_ev": 2.221, "percent_with_a_gap": 60.0}, "partly_crystallised": false, "strongest_bragg_peak_of_the_cations": 0.232, "mean_atom_of_the_channel_faces": {"bonds_to_insulator_anions": 2.062, "bonds_to_insulator_cations": 0.062, "bonds_along_the_face": 0.0, "share_with_under_four_bonds": 0.0}, "largest_force_left_ev_angstrom": 0.073, "quench_ps": 13.8, "structure_from_learned_potential": {"lattice_angstrom": [[11.361, 0.0, 0.0], [0.0, 11.361, 0.0], [0.0, 0.0, 31.587]], "sites_fractional": [["Ge", 0.9918, 0.9835, 0.451], ["Ge", 0.312, 0.2608, 0.449], ["Ge", 0.043, 0.4637, 0.4689], ["Ge", 0.2236, 0.7141, 0.46], ["Ge", 0.5218, 0.0093, 0.4445], ["Ge", 0.7129, 0.2353, 0.4464], ["Ge", 0.4969, 0.4887, 0.4427], ["Ge", 0.7889, 0.7649, 0.4463], ["Ge", 0.1458, 0.3666, 0.4087], ["Ge", 0.3858, 0.1168, 0.3993], ["Ge", 0.1279, 0.865, 0.4082], ["Ge", 0.3716, 0.633, 0.4082], ["Ge", 0.6319, 0.3807, 0.3968], ["Ge", 0.8742, 0.1254, 0.4088], ["Ge", 0.6408, 0.8726, 0.4045], ["Ge", 0.905, 0.6096, 0.4088], ["Ge", 0.0033, 0.2518, 0.3636], ["Ge", 0.248, 0.9949, 0.3609], ["Ge", 0.0005, 0.7483, 0.3603], ["Ge", 0.2521, 0.5032, 0.3613], ["Ge", 0.5022, 0.2518, 0.3566], ["Ge", 0.7544, 0.0043, 0.3596], ["Ge", 0.5027, 0.753, 0.3618], ["Ge", 0.7638, 0.511, 0.3595], ["Ge", 0.125, 0.125, 0.3147], ["Ge", 0.375, 0.375, 0.3147], ["Ge", 0.125, 0.625, 0.3147], ["Ge", 0.375, 0.875, 0.3147], ["Ge", 0.625, 0.125, 0.3147], ["Ge", 0.875, 0.375, 0.3147], ["Ge", 0.625, 0.625, 0.3147], ["Ge", 0.875, 0.875, 0.3147], ["Ge", 0.0, 0.0, 0.2697], ["Ge", 0.25, 0.25, 0.2697], ["Ge", 0.0, 0.5, 0.2697], ["Ge", 0.25, 0.75, 0.2697], ["Ge", 0.5, 0.0, 0.2697], ["Ge", 0.75, 0.25, 0.2697], ["Ge", 0.5, 0.5, 0.2697], ["Ge", 0.75, 0.75, 0.2697], ["Ge", 0.125, 0.375, 0.2248], ["Ge", 0.375, 0.125, 0.2248], ["Ge", 0.125, 0.875, 0.2248], ["Ge", 0.375, 0.625, 0.2248], ["Ge", 0.625, 0.375, 0.2248], ["Ge", 0.875, 0.125, 0.2248], ["Ge", 0.625, 0.875, 0.2248], ["Ge", 0.875, 0.625, 0.2248], ["Ge", 0.0, 0.25, 0.1798], ["Ge", 0.25, 0.0, 0.1798], ["Ge", 0.0, 0.75, 0.1798], ["Ge", 0.25, 0.5, 0.1798], ["Ge", 0.5, 0.25, 0.1798], ["Ge", 0.75, 0.0, 0.1798], ["Ge", 0.5, 0.75, 0.1798], ["Ge", 0.75, 0.5, 0.1798], ["Ge", 0.125, 0.125, 0.1349], ["Ge", 0.375, 0.375, 0.1349], ["Ge", 0.125, 0.625, 0.1349], ["Ge", 0.375, 0.875, 0.1349], ["Ge", 0.625, 0.125, 0.1349], ["Ge", 0.875, 0.375, 0.1349], ["Ge", 0.625, 0.625, 0.1349], ["Ge", 0.875, 0.875, 0.1349], ["Ge", 0.0029, 0.0005, 0.0885], ["Ge", 0.2469, 0.2571, 0.0891], ["Ge", 0.9969, 0.5064, 0.088], ["Ge", 0.2478, 0.7527, 0.0865], ["Ge", 0.4963, 0.0068, 0.0878], ["Ge", 0.7465, 0.2543, 0.0866], ["Ge", 0.5024, 0.4976, 0.0899], ["Ge", 0.7465, 0.7571, 0.0898], ["Ge", 0.1289, 0.39, 0.0429], ["Ge", 0.3814, 0.1461, 0.0431], ["Ge", 0.1264, 0.884, 0.0386], ["Ge", 0.3843, 0.6263, 0.0456], ["Ge", 0.6235, 0.3839, 0.0396], ["Ge", 0.8843, 0.1339, 0.044], ["Ge", 0.6265, 0.8851, 0.0434], ["Ge", 0.8743, 0.6394, 0.0444], ["Ge", 0.0143, 0.2564, 0.9976], ["Ge", 0.2326, 0.0466, 0.9993], ["Ge", 0.9791, 0.7728, 0.9943], ["Ge", 0.2801, 0.489, 0.9984], ["Ge", 0.4879, 0.2774, 0.9895], ["Ge", 0.7788, 0.9905, 0.0001], ["Ge", 0.5135, 0.7448, 0.0001], ["Ge", 0.7343, 0.5364, 0.9989], ["O", 0.6301, 0.6448, 0.9796], ["O", 0.7209, 0.8998, 0.6498], ["Al", 0.2875, 0.0389, 0.814], ["O", 0.2267, 0.2853, 0.8849], ["Al", 0.4583, 0.5266, 0.7098], ["O", 0.1826, 0.6015, 0.8733], ["O", 0.2756, 0.7604, 0.5107], ["Y", 0.449, 0.0942, 0.5403], ["O", 0.9385, 0.4057, 0.5937], ["O", 0.2635, 0.2829, 0.6972], ["O", 0.7092, 0.7733, 0.8852], ["O", 0.7467, 0.417, 0.665], ["Al", 0.3002, 0.9399, 0.6257], ["O", 0.4379, 0.0906, 0.8274], ["O", 0.3145, 0.981, 0.5693], ["O", 0.4229, 0.5756, 0.7605], ["O", 0.298, 0.424, 0.8157], ["O", 0.3456, 0.5799, 0.675], ["Al", 0.587, 0.9253, 0.6217], ["N", 0.5353, 0.2251, 0.9388], ["Y", 0.8776, 0.2857, 0.6454], ["Y", 0.21, 0.1053, 0.7212], ["O", 0.1944, 0.4366, 0.595], ["O", 0.4216, 0.6309, 0.5682], ["N", 0.6892, 0.0701, 0.868], ["O", 0.8701, 0.8775, 0.9733], ["Al", 0.9381, 0.6556, 0.6826], ["Al", 0.9474, 0.1777, 0.7405], ["O", 0.7997, 0.6721, 0.6559], ["Y", 0.3244, 0.4591, 0.8877], ["O", 0.2381, 0.5553, 0.9498], ["Y", 0.4522, 0.6902, 0.6325], ["O", 0.0641, 0.3338, 0.6614], ["N", 0.4206, 0.0842, 0.7199], ["O", 0.7908, 0.6586, 0.5734], ["N", 0.1543, 0.5106, 0.745], ["O", 0.9041, 0.1205, 0.7892], ["Al", 0.1367, 0.3757, 0.711], ["O", 0.0941, 0.83, 0.8276], ["Y", 0.9232, 0.6911, 0.53], ["Al", 0.1281, 0.9165, 0.8738], ["O", 0.1081, 0.1691, 0.5685], ["O", 0.0218, 0.7822, 0.6634], ["O", 0.4579, 0.9649, 0.4917], ["Al", 0.5906, 0.3856, 0.8912], ["O", 0.6885, 0.6705, 0.7955], ["Al", 0.7491, 0.5332, 0.8183], ["O", 0.9725, 0.3009, 0.946], ["N", 0.45, 0.7782, 0.9514], ["Al", 0.771, 0.7751, 0.6116], ["O", 0.3555, 0.3633, 0.9759], ["O", 0.4791, 0.3684, 0.7194], ["O", 0.0833, 0.7827, 0.7471], ["Al", 0.4344, 0.2278, 0.6891], ["Al", 0.75, 0.1178, 0.5826], ["O", 0.2784, 0.1892, 0.4992], ["Y", 0.7098, 0.743, 0.7249], ["Y", 0.8753, 0.4292, 0.8967], ["O", 0.9044, 0.8621, 0.4735], ["Y", 0.4445, 0.2635, 0.7929], ["Al", 0.206, 0.8365, 0.7782], ["Y", 0.3812, 0.1565, 0.8964], ["O", 0.9237, 0.5073, 0.5017], ["O", 0.68, 0.5045, 0.8675], ["O", 0.3259, 0.8765, 0.8157], ["Y", 0.2454, 0.5871, 0.5574], ["Y", 0.1919, 0.6818, 0.6964], ["O", 0.4588, 0.9717, 0.8943], ["O", 0.8466, 0.8671, 0.8261], ["O", 0.6055, 0.1318, 0.4664], ["N", 0.2307, 0.8148, 0.9019], ["O", 0.1486, 0.5832, 0.4871], ["Al", 0.5519, 0.9972, 0.8509], ["O", 0.0484, 0.3181, 0.4991], ["Y", 0.0239, 0.6378, 0.7899], ["Y", 0.0715, 0.1742, 0.9037], ["O", 0.5881, 0.8772, 0.8185], ["Y", 0.2146, 0.2502, 0.6242], ["Al", 0.064, 0.7747, 0.6066], ["Al", 0.0558, 0.4857, 0.6151], ["Al", 0.6902, 0.5539, 0.6514], ["Al", 0.2372, 0.853, 0.5536], ["O", 0.7055, 0.3214, 0.4946], ["O", 0.605, 0.5228, 0.6056], ["N", 0.5865, 0.6085, 0.6903], ["Al", 0.362, 0.8886, 0.926], ["O", 0.5639, 0.5114, 0.4954], ["O", 0.3024, 0.0213, 0.9501], ["O", 0.5992, 0.2081, 0.6786], ["N", 0.2326, 0.7879, 0.6104], ["O", 0.7372, 0.4017, 0.7896], ["O", 0.2166, 0.0512, 0.6502], ["O", 0.2649, 0.1889, 0.7905], ["Al", 0.1652, 0.6751, 0.9237], ["O", 0.9742, 0.2836, 0.8564], ["O", 0.7415, 0.2699, 0.5908], ["O", 0.4054, 0.2482, 0.6329], ["O", 0.0538, 0.6292, 0.5823], ["N", 0.428, 0.3577, 0.4665], ["O", 0.751, 0.0611, 0.9507], ["O", 0.9, 0.5468, 0.8336], ["Al", 0.7143, 0.7934, 0.8303], ["Al", 0.2826, 0.5377, 0.7792], ["O", 0.7997, 0.4978, 0.9519], ["Al", 0.4248, 0.9231, 0.707], ["O", 0.6106, 0.0453, 0.5854], ["O", 0.5549, 0.8679, 0.7325], ["O", 0.0037, 0.9902, 0.8947], ["Al", 0.5513, 0.3551, 0.5066], ["O", 0.7276, 0.2958, 0.8938], ["O", 0.0811, 0.8514, 0.5506], ["Y", 0.612, 0.6404, 0.5459], ["Y", 0.7708, 0.2142, 0.8254], ["Y", 0.8214, 0.9289, 0.8976], ["O", 0.173, 0.9913, 0.7757], ["O", 0.2087, 0.0519, 0.8631], ["O", 0.5113, 0.279, 0.551], ["Y", 0.9065, 0.9515, 0.6699], ["O", 0.7387, 0.7136, 0.4952], ["O", 0.6132, 0.7875, 0.5948], ["O", 0.421, 0.6724, 0.8554], ["O", 0.065, 0.2757, 0.7477], ["O", 0.0302, 0.7048, 0.9481], ["O", 0.6305, 0.1936, 0.7735], ["O", 0.4844, 0.3143, 0.858], ["O", 0.2433, 0.6809, 0.7974], ["O", 0.8886, 0.6482, 0.7347], ["O", 0.8102, 0.9181, 0.7295], ["O", 0.3137, 0.8264, 0.7296], ["N", 0.4454, 0.8994, 0.6483], ["Y", 0.4606, 0.7558, 0.7885], ["Y", 0.5742, 0.3275, 0.6162], ["O", 0.12, 0.1454, 0.9768], ["O", 0.0123, 0.0581, 0.7133], ["O", 0.0587, 0.0595, 0.4945], ["Al", 0.1297, 0.1911, 0.5142], ["Al", 0.671, 0.1586, 0.9172], ["Y", 0.5638, 0.6606, 0.907], ["Y", 0.8695, 0.3318, 0.5367], ["Y", 0.9833, 0.0204, 0.5626], ["Al", 0.2723, 0.7273, 0.8528], ["O", 0.909, 0.8498, 0.5983], ["O", 0.8387, 0.1205, 0.5368], ["O", 0.8701, 0.0912, 0.6202], ["O", 0.4959, 0.484, 0.9172], ["Y", 0.9646, 0.9366, 0.7792], ["O", 0.8275, 0.2222, 0.7109], ["Y", 0.6824, 0.3474, 0.7267], ["Y", 0.6371, 0.0588, 0.7258], ["Y", 0.1373, 0.313, 0.8143], ["O", 0.0459, 0.5596, 0.6646]]}, "structure_after_r2scan": {"lattice_angstrom": [[11.361, 0.0, 0.0], [0.0, 11.361, 0.0], [0.0, 0.0, 31.587]], "sites_fractional": [["Ge", 0.9849, 0.9742, 0.4515], ["Ge", 0.3046, 0.2522, 0.4497], ["Ge", 0.0392, 0.4533, 0.47], ["Ge", 0.2191, 0.7036, 0.4603], ["Ge", 0.5187, 0.0054, 0.4449], ["Ge", 0.7105, 0.2305, 0.4454], ["Ge", 0.4907, 0.4781, 0.4432], ["Ge", 0.7821, 0.7579, 0.4465], ["Ge", 0.1413, 0.3612, 0.4096], ["Ge", 0.3816, 0.1111, 0.4], ["Ge", 0.1221, 0.8582, 0.4088], ["Ge", 0.3701, 0.6267, 0.4093], ["Ge", 0.6287, 0.3778, 0.397], ["Ge", 0.8729, 0.1204, 0.4092], ["Ge", 0.6375, 0.8695, 0.405], ["Ge", 0.9008, 0.606, 0.4089], ["Ge", 0.0012, 0.2483, 0.3631], ["Ge", 0.245, 0.9904, 0.3605], ["Ge", 0.9957, 0.7437, 0.3599], ["Ge", 0.2488, 0.4995, 0.3617], ["Ge", 0.4984, 0.2479, 0.357], ["Ge", 0.7515, 0.0014, 0.3595], ["Ge", 0.5, 0.7501, 0.3617], ["Ge", 0.7608, 0.5083, 0.3591], ["Ge", 0.125, 0.125, 0.3147], ["Ge", 0.375, 0.375, 0.3147], ["Ge", 0.125, 0.625, 0.3147], ["Ge", 0.375, 0.875, 0.3147], ["Ge", 0.625, 0.125, 0.3147], ["Ge", 0.875, 0.375, 0.3147], ["Ge", 0.625, 0.625, 0.3147], ["Ge", 0.875, 0.875, 0.3147], ["Ge", 0.0, 0.0, 0.2697], ["Ge", 0.25, 0.25, 0.2697], ["Ge", 0.0, 0.5, 0.2697], ["Ge", 0.25, 0.75, 0.2697], ["Ge", 0.5, 0.0, 0.2697], ["Ge", 0.75, 0.25, 0.2697], ["Ge", 0.5, 0.5, 0.2697], ["Ge", 0.75, 0.75, 0.2697], ["Ge", 0.125, 0.375, 0.2248], ["Ge", 0.375, 0.125, 0.2248], ["Ge", 0.125, 0.875, 0.2248], ["Ge", 0.375, 0.625, 0.2248], ["Ge", 0.625, 0.375, 0.2248], ["Ge", 0.875, 0.125, 0.2248], ["Ge", 0.625, 0.875, 0.2248], ["Ge", 0.875, 0.625, 0.2248], ["Ge", 0.0, 0.25, 0.1798], ["Ge", 0.25, 0.0, 0.1798], ["Ge", 0.0, 0.75, 0.1798], ["Ge", 0.25, 0.5, 0.1798], ["Ge", 0.5, 0.25, 0.1798], ["Ge", 0.75, 0.0, 0.1798], ["Ge", 0.5, 0.75, 0.1798], ["Ge", 0.75, 0.5, 0.1798], ["Ge", 0.125, 0.125, 0.1349], ["Ge", 0.375, 0.375, 0.1349], ["Ge", 0.125, 0.625, 0.1349], ["Ge", 0.375, 0.875, 0.1349], ["Ge", 0.625, 0.125, 0.1349], ["Ge", 0.875, 0.375, 0.1349], ["Ge", 0.625, 0.625, 0.1349], ["Ge", 0.875, 0.875, 0.1349], ["Ge", 0.0026, 0.999, 0.0896], ["Ge", 0.2476, 0.2545, 0.0897], ["Ge", 0.9965, 0.5043, 0.0892], ["Ge", 0.248, 0.7505, 0.0878], ["Ge", 0.4971, 0.0034, 0.0886], ["Ge", 0.746, 0.2523, 0.0878], ["Ge", 0.5031, 0.495, 0.0906], ["Ge", 0.7462, 0.7552, 0.0904], ["Ge", 0.1247, 0.3842, 0.044], ["Ge", 0.3774, 0.1369, 0.0441], ["Ge", 0.122, 0.8765, 0.0403], ["Ge", 0.3811, 0.6213, 0.0472], ["Ge", 0.6199, 0.3755, 0.0402], ["Ge", 0.8793, 0.1278, 0.0454], ["Ge", 0.6221, 0.8777, 0.0435], ["Ge", 0.8686, 0.631, 0.0456], ["Ge", 0.011, 0.2467, 0.0002], ["Ge", 0.2278, 0.0359, 0.0018], ["Ge", 0.9731, 0.7644, 0.9976], ["Ge", 0.2765, 0.4817, 0.0008], ["Ge", 0.4812, 0.2661, 0.9917], ["Ge", 0.7752, 0.9831, 0.002], ["Ge", 0.5092, 0.7349, 0.0011], ["Ge", 0.7295, 0.5274, 0.0001], ["O", 0.623, 0.633, 0.9811], ["O", 0.7082, 0.8866, 0.6506], ["Al", 0.2758, 0.0193, 0.8154], ["O", 0.2179, 0.2691, 0.8882], ["Al", 0.4458, 0.51, 0.7118], ["O", 0.1676, 0.5861, 0.8763], ["O", 0.2674, 0.7517, 0.5112], ["Y", 0.4357, 0.0853, 0.5423], ["O", 0.9284, 0.3905, 0.5946], ["O", 0.2538, 0.2649, 0.6992], ["O", 0.7003, 0.7548, 0.8875], ["O", 0.7336, 0.4011, 0.6659], ["Al", 0.2887, 0.924, 0.627], ["O", 0.4266, 0.0707, 0.8285], ["O", 0.3045, 0.9673, 0.5709], ["O", 0.408, 0.5563, 0.7626], ["O", 0.2794, 0.4065, 0.8172], ["O", 0.3348, 0.5658, 0.6767], ["Al", 0.5742, 0.9113, 0.6226], ["N", 0.525, 0.2108, 0.941], ["Y", 0.8664, 0.2715, 0.6465], ["Y", 0.1976, 0.0867, 0.7222], ["O", 0.1816, 0.4258, 0.5962], ["O", 0.4105, 0.6179, 0.5682], ["N", 0.6744, 0.0533, 0.8702], ["O", 0.8639, 0.8678, 0.9767], ["Al", 0.9238, 0.6394, 0.682], ["Al", 0.935, 0.1599, 0.7416], ["O", 0.7847, 0.658, 0.6563], ["Y", 0.3126, 0.4476, 0.8876], ["O", 0.2327, 0.544, 0.9521], ["Y", 0.4401, 0.6734, 0.6329], ["O", 0.0516, 0.3078, 0.6651], ["N", 0.4088, 0.0668, 0.7206], ["O", 0.7786, 0.6468, 0.5733], ["N", 0.1398, 0.4936, 0.745], ["O", 0.8915, 0.1037, 0.7906], ["Al", 0.1246, 0.3549, 0.7132], ["O", 0.083, 0.8137, 0.8296], ["Y", 0.9099, 0.6829, 0.5296], ["Al", 0.1156, 0.9006, 0.8755], ["O", 0.0973, 0.1582, 0.569], ["O", 0.0087, 0.7659, 0.6636], ["O", 0.4562, 0.9637, 0.4927], ["Al", 0.5791, 0.3691, 0.8918], ["O", 0.6787, 0.6523, 0.7975], ["Al", 0.7368, 0.5145, 0.8197], ["O", 0.9658, 0.2872, 0.9489], ["N", 0.4396, 0.7628, 0.953], ["Al", 0.7584, 0.7618, 0.6121], ["O", 0.3504, 0.354, 0.9811], ["O", 0.466, 0.351, 0.7214], ["O", 0.0701, 0.7644, 0.7482], ["Al", 0.4207, 0.2116, 0.6898], ["Al", 0.7386, 0.1049, 0.5833], ["O", 0.2706, 0.1808, 0.5002], ["Y", 0.6978, 0.7266, 0.7268], ["Y", 0.865, 0.4116, 0.8978], ["O", 0.896, 0.8556, 0.4744], ["Y", 0.4326, 0.2436, 0.7931], ["Al", 0.1926, 0.8173, 0.7795], ["Y", 0.3721, 0.1415, 0.8971], ["O", 0.9205, 0.498, 0.5028], ["O", 0.6684, 0.4884, 0.8691], ["O", 0.3125, 0.8563, 0.8176], ["Y", 0.2353, 0.574, 0.557], ["Y", 0.1779, 0.6652, 0.6968], ["O", 0.4464, 0.9561, 0.8962], ["O", 0.8326, 0.8525, 0.8275], ["O", 0.6033, 0.1285, 0.4648], ["N", 0.2188, 0.8001, 0.904], ["O", 0.1497, 0.5692, 0.4875], ["Al", 0.5391, 0.978, 0.8526], ["O", 0.0429, 0.3081, 0.4999], ["Y", 0.0096, 0.6148, 0.7886], ["Y", 0.0629, 0.1575, 0.9068], ["O", 0.5733, 0.8541, 0.8222], ["Y", 0.1999, 0.2376, 0.6257], ["Al", 0.0524, 0.762, 0.6066], ["Al", 0.0419, 0.4793, 0.6128], ["Al", 0.6765, 0.5385, 0.6535], ["Al", 0.2263, 0.8406, 0.5545], ["O", 0.7026, 0.3129, 0.4946], ["O", 0.5903, 0.5119, 0.6078], ["N", 0.5766, 0.5897, 0.6941], ["Al", 0.3503, 0.8733, 0.9277], ["O", 0.5581, 0.4989, 0.4961], ["O", 0.293, 0.0073, 0.9522], ["O", 0.5855, 0.1934, 0.6795], ["N", 0.2212, 0.7724, 0.611], ["O", 0.7231, 0.3824, 0.7915], ["O", 0.2027, 0.034, 0.6514], ["O", 0.2546, 0.1689, 0.7924], ["Al", 0.1549, 0.6609, 0.9261], ["O", 0.9651, 0.2652, 0.8598], ["O", 0.7309, 0.2568, 0.5917], ["O", 0.3921, 0.2344, 0.6334], ["O", 0.041, 0.6175, 0.5817], ["N", 0.4229, 0.3464, 0.4666], ["O", 0.7448, 0.05, 0.9523], ["O", 0.888, 0.527, 0.8344], ["Al", 0.703, 0.7747, 0.8324], ["Al", 0.2666, 0.5188, 0.78], ["O", 0.7948, 0.4849, 0.9536], ["Al", 0.4125, 0.9049, 0.7086], ["O", 0.5987, 0.0334, 0.5871], ["O", 0.5419, 0.851, 0.735], ["O", 0.9924, 0.9736, 0.8976], ["Al", 0.5466, 0.3413, 0.506], ["O", 0.716, 0.2795, 0.8953], ["O", 0.0706, 0.8397, 0.5516], ["Y", 0.6004, 0.6289, 0.5461], ["Y", 0.7559, 0.1959, 0.826], ["Y", 0.8097, 0.913, 0.899], ["O", 0.1618, 0.9727, 0.7771], ["O", 0.1966, 0.0356, 0.8646], ["O", 0.5051, 0.2677, 0.551], ["Y", 0.8938, 0.9365, 0.6707], ["O", 0.7282, 0.7069, 0.4952], ["O", 0.6008, 0.7741, 0.5957], ["O", 0.4038, 0.6511, 0.8577], ["O", 0.0542, 0.2558, 0.7504], ["O", 0.0231, 0.6917, 0.9525], ["O", 0.6182, 0.1741, 0.7743], ["O", 0.4744, 0.297, 0.8584], ["O", 0.2273, 0.6614, 0.799], ["O", 0.8763, 0.6295, 0.7345], ["O", 0.7982, 0.9009, 0.7304], ["O", 0.3008, 0.8083, 0.7311], ["N", 0.4337, 0.8827, 0.65], ["Y", 0.4466, 0.7362, 0.79], ["Y", 0.5624, 0.3139, 0.6169], ["O", 0.1153, 0.1348, 0.9805], ["O", 0.9997, 0.0389, 0.7155], ["O", 0.0499, 0.0491, 0.4955], ["Al", 0.1216, 0.1801, 0.5148], ["Al", 0.6598, 0.1434, 0.9188], ["Y", 0.5505, 0.6438, 0.9079], ["Y", 0.8635, 0.3171, 0.5371], ["Y", 0.9727, 0.0089, 0.5632], ["Al", 0.2553, 0.7114, 0.8541], ["O", 0.8972, 0.8356, 0.5988], ["O", 0.8284, 0.108, 0.5377], ["O", 0.859, 0.0771, 0.6211], ["O", 0.4844, 0.4666, 0.9185], ["Y", 0.9521, 0.9187, 0.7799], ["O", 0.8153, 0.2054, 0.712], ["Y", 0.6691, 0.3304, 0.7276], ["Y", 0.6237, 0.042, 0.7255], ["Y", 0.1249, 0.2889, 0.8168], ["O", 0.0303, 0.5423, 0.6638]]}, "definitions": "The barrier for holes is the channel's valence edge less the insulator's, and that for electrons is the insulator's conduction edge less the channel's. By our own rule, the glass's valence edge passes over one filled level for every 20 anions, which in oxides usually puts it 0.2 to 0.7 eV under the highest, and with nitrogen can put it further. Its conduction edge passes over up to as many empty levels that are spread over fewer than ten atoms.", "run_times": ["r²SCAN and HSE06 on the channel's crystal in our DFT code (8 atoms): 44 s on 16 vCPUs (Intel Xeon).", "melt, quench and vibrations of the glass with PET-MAD, 6 runs (112 atoms): 2,210 to 2,856 s each on 4 vCPUs (AMD EPYC).", "r²SCAN relaxation of the glass in our DFT code, 6 runs (112 atoms): 178 to 834 s each on 16 vCPUs (AMD EPYC, Intel Xeon).", "levels of the glass in our DFT code, once with HSE06 and twice with dielectric-dependent PBE0, 6 runs (112 atoms): 197 to 397 s each on 16 vCPUs (AMD EPYC, Intel Xeon).", "melt and quench of the insulator on the channel with PET-MAD, 10 runs (239 atoms): 533 to 1,146 s each on 16 vCPUs (AMD EPYC, Intel Xeon).", "r²SCAN relaxation of the stack in our DFT code, 10 runs (239 atoms): 267 to 587 s each on 16 vCPUs (AMD EPYC, Intel Xeon)."]}